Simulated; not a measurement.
{"material": "amorphous Hf₀.₈Sr₀.₂O₁.₃₁N₀.₃₃ on 4H-SiC", "family": "amorphous insulators on GaN and silicon carbide", "design": {"channel": "4H-SiC", "host": "Hf", "guest": "Sr", "share": 0.2, "nitrogen": 0.2}, "what": "one periodic stack of amorphous Hf₀.₈Sr₀.₂O₁.₃₁N₀.₃₃ and 4H-SiC(0001), with two interfaces", "formula": "Hf29Sr7C120H24N14O56Si120", "method": "Quenched from the melt with the learned potential PET-MAD, and partly relaxed in r²SCAN with the channel's inner planes held. The barriers use this stack's line-up, HSE06 edges for the channel, and dielectric-dependent PBE0 edges for the vibrating glass. The channel is two mirrored halves, whose backs are capped with hydrogen and face each other across a gap.", "check_against_measurements": {"summary": "Barriers for holes were compared with 18 photoemission values from three groups, mostly of simple oxides on GaN. A change of insulator within one group's values was 0.63 eV off, against 1.03 eV for predicting no change, but among the metal oxides alone it was hardly better than predicting no change. Barriers for electrons failed the same check (1.6 eV off, no better than no change), and oxynitrides, the interface's own dipole and the other properties are unchecked.", "properties": {"barrier for holes": {"bar": "missed, with an error in a change of 0.63 eV, where 0.5 was allowed and predicting no change gives 1.03", "least_change_taken_as_resolved": "0.65 eV"}}, "failed": {"barrier for electrons": "an error in a change of 1.63 eV, against a bar of 0.50 and 1.60 for predicting no change"}}, "known_limit": "Against 12 measured cases on GaN and SiC, ten of this method's conduction edges were within about 0.8 eV, as often high as low. MgO's was about 3 eV too low, and that of an oxide of Al and Ti 1.5 eV too high. So a change in the barrier for electrons between insulators was no better than predicting none.", "caveats": ["By our own rule, a cell is partly crystallised if its cations' strongest Bragg peak is over half a perfect crystal's. Glassy ones have 0.15 to 0.4 of it, and some lie between.", "The hybrid's gaps of these glasses can miss those of real films by about 2 eV either way. Silica's is 9.9 eV against a measured 8.9 (Afanas'ev and Stesmans, 2000), and MgO's barriers on GaN are 2.3 eV for holes and 0.1 for electrons, against a measured 1.2 and 2.8 (Supardan and colleagues, 2019)."], "against_photoemission": "This very pair wasn't compared. In the check's HfO₂ on 4H-SiC, the insulator's conduction edge over the channel's valence edge is 0.23 eV above one group's measured value, and the barrier for holes is 0.57 eV above one group's measured value. Nitrogen moves the valence edge, and this design may miss by another amount.", "quench_ps": 13.8, "partly_crystallised": false, "strongest_bragg_peak_of_the_cations": 0.247, "barriers_ev": {"electrons": 0.161, "holes": 1.384}, "r2scan_gap_at_one_k_point_ev": 2.29, "largest_force_left_ev_angstrom": 0.043, "structure_from_learned_potential": {"lattice_angstrom": [[9.228, 5.328, 0.0], [-9.228, 5.328, 0.0], [0.0, 0.0, 44.185]], "sites_fractional": [["Si", 0.998, 0.5016, 0.6203], ["Si", 0.1663, 0.8354, 0.6203], ["Si", 0.0003, 0.0007, 0.6188], ["Si", 0.169, 0.3417, 0.6218], ["Si", 0.3321, 0.6682, 0.6188], ["Si", 0.3319, 0.1686, 0.6199], ["Si", 0.5027, 0.5022, 0.6217], ["Si", 0.6684, 0.8333, 0.6198], ["Si", 0.4998, 0.9987, 0.6201], ["Si", 0.6654, 0.3319, 0.6204], ["Si", 0.8319, 0.665, 0.6185], ["Si", 0.8287, 0.1674, 0.6218], ["C", 0.1644, 0.6676, 0.6061], ["C", 0.3338, 0.0014, 0.6065], ["C", 0.166, 0.1706, 0.6066], ["C", 0.335, 0.5031, 0.606], ["C", 0.5004, 0.8338, 0.6058], ["C", 0.5001, 0.333, 0.6065], ["C", 0.6677, 0.6674, 0.6054], ["C", 0.8339, 0.0035, 0.6065], ["C", 0.6647, 0.166, 0.6062], ["C", 0.8313, 0.4983, 0.606], ["C", 0.9993, 0.8332, 0.6055], ["C", 0.9977, 0.3338, 0.6074], ["Si", 0.166, 0.6665, 0.5632], ["Si", 0.3337, 0.0004, 0.5634], ["Si", 0.1667, 0.1679, 0.5634], ["Si", 0.3337, 0.5004, 0.5635], ["Si", 0.5001, 0.8333, 0.5631], ["Si", 0.5, 0.3332, 0.5636], ["Si", 0.6664, 0.6666, 0.5631], ["Si", 0.8335, 0.0011, 0.5634], ["Si", 0.6662, 0.1665, 0.5633], ["Si", 0.8327, 0.4993, 0.5631], ["Si", 0.9998, 0.8332, 0.5629], ["Si", 0.9996, 0.3331, 0.5639], ["C", 0.1667, 0.5, 0.5491], ["C", 0.3333, 0.8333, 0.5491], ["C", 0.1667, 1.0, 0.5491], ["C", 0.3333, 0.3333, 0.5491], ["C", 0.5, 0.6667, 0.5491], ["C", 0.5, 0.1667, 0.5491], ["C", 0.6667, 0.5, 0.5491], ["C", 0.8333, 0.8333, 0.5491], ["C", 0.6667, 1.0, 0.5491], ["C", 0.8333, 0.3333, 0.5491], ["C", 0.0, 0.6667, 0.5491], ["C", 0.0, 0.1667, 0.5491], ["Si", 0.1667, 0.5, 0.5062], ["Si", 0.3333, 0.8333, 0.5062], ["Si", 0.1667, 1.0, 0.5062], ["Si", 0.3333, 0.3333, 0.5062], ["Si", 0.5, 0.6667, 0.5062], ["Si", 0.5, 0.1667, 0.5062], ["Si", 0.6667, 0.5, 0.5062], ["Si", 0.8333, 0.8333, 0.5062], ["Si", 0.6667, 1.0, 0.5062], ["Si", 0.8333, 0.3333, 0.5062], ["Si", 0.0, 0.6667, 0.5062], ["Si", 0.0, 0.1667, 0.5062], ["C", 0.1667, 0.6667, 0.492], ["C", 0.3333, 0.0, 0.492], ["C", 0.1667, 0.1667, 0.492], ["C", 0.3333, 0.5, 0.492], ["C", 0.5, 0.8333, 0.492], ["C", 0.5, 0.3333, 0.492], ["C", 0.6667, 0.6667, 0.492], ["C", 0.8333, 0.0, 0.492], ["C", 0.6667, 0.1667, 0.492], ["C", 0.8333, 0.5, 0.492], ["C", 0.0, 0.8333, 0.492], ["C", 0.0, 0.3333, 0.492], ["Si", 0.1667, 0.6667, 0.4492], ["Si", 0.3333, 0.0, 0.4492], ["Si", 0.1667, 0.1667, 0.4492], ["Si", 0.3333, 0.5, 0.4492], ["Si", 0.5, 0.8333, 0.4492], ["Si", 0.5, 0.3333, 0.4492], ["Si", 0.6667, 0.6667, 0.4492], ["Si", 0.8333, 0.0, 0.4492], ["Si", 0.6667, 0.1667, 0.4492], ["Si", 0.8333, 0.5, 0.4492], ["Si", 0.0, 0.8333, 0.4492], ["Si", 0.0, 0.3333, 0.4492], ["C", 1.0, 0.5, 0.4351], ["C", 0.1667, 0.8333, 0.4351], ["C", 0.0, 0.0, 0.4351], ["C", 0.1667, 0.3333, 0.4351], ["C", 0.3333, 0.6667, 0.4351], ["C", 0.3333, 0.1667, 0.4351], ["C", 0.5, 0.5, 0.4351], ["C", 0.6667, 0.8333, 0.4351], ["C", 0.5, 1.0, 0.4351], ["C", 0.6667, 0.3333, 0.4351], ["C", 0.8333, 0.6667, 0.4351], ["C", 0.8333, 0.1667, 0.4351], ["Si", 1.0, 0.5, 0.3923], ["Si", 0.1667, 0.8333, 0.3923], ["Si", 0.0, 0.0, 0.3923], ["Si", 0.1667, 0.3333, 0.3923], ["Si", 0.3333, 0.6667, 0.3923], ["Si", 0.3333, 0.1667, 0.3923], ["Si", 0.5, 0.5, 0.3923], ["Si", 0.6667, 0.8333, 0.3923], ["Si", 0.5, 1.0, 0.3923], ["Si", 0.6667, 0.3333, 0.3923], ["Si", 0.8333, 0.6667, 0.3923], ["Si", 0.8333, 0.1667, 0.3923], ["C", 0.1667, 0.6667, 0.378], ["C", 0.3333, 0.0, 0.378], ["C", 0.1667, 0.1667, 0.378], ["C", 0.3333, 0.5, 0.378], ["C", 0.5, 0.8333, 0.378], ["C", 0.5, 0.3333, 0.378], ["C", 0.6667, 0.6667, 0.378], ["C", 0.8333, 0.0, 0.378], ["C", 0.6667, 0.1667, 0.378], ["C", 0.8333, 0.5, 0.378], ["C", 0.0, 0.8333, 0.378], ["C", 0.0, 0.3333, 0.378], ["H", 0.1667, 0.6667, 0.3538], ["H", 0.3333, 0.0, 0.3538], ["H", 0.1667, 0.1667, 0.3538], ["H", 0.3333, 0.5, 0.3538], ["H", 0.5, 0.8333, 0.3538], ["H", 0.5, 0.3333, 0.3538], ["H", 0.6667, 0.6667, 0.3538], ["H", 0.8333, 0.0, 0.3538], ["H", 0.6667, 0.1667, 0.3538], ["H", 0.8333, 0.5, 0.3538], ["H", 0.0, 0.8333, 0.3538], ["H", 0.0, 0.3333, 0.3538], ["Si", 0.0012, 0.5044, 0.9992], ["Si", 0.1697, 0.8401, 0.9983], ["Si", 0.9992, 0.0053, 0.0016], ["Si", 0.1597, 0.3319, 0.9978], ["Si", 0.3338, 0.6705, 0.999], ["Si", 0.3298, 0.1692, 0.998], ["Si", 0.4909, 0.4955, 0.001], ["Si", 0.6707, 0.8412, 0.9991], ["Si", 0.4992, 0.0025, 0.9998], ["Si", 0.6644, 0.3354, 0.9994], ["Si", 0.8333, 0.6698, 0.0015], ["Si", 0.8331, 0.1722, 0.0004], ["C", 0.1674, 0.6711, 0.0131], ["C", 0.3332, 0.0036, 0.0136], ["C", 0.1657, 0.1698, 0.0142], ["C", 0.3281, 0.5012, 0.0135], ["C", 0.501, 0.8355, 0.0135], ["C", 0.4984, 0.3339, 0.014], ["C", 0.664, 0.6678, 0.0131], ["C", 0.8328, 0.0044, 0.015], ["C", 0.6649, 0.1699, 0.0139], ["C", 0.8329, 0.5023, 0.0135], ["C", 0.0002, 0.8361, 0.0139], ["C", 0.9987, 0.3385, 0.0141], ["Si", 0.1671, 0.6674, 0.0564], ["Si", 0.3331, 0.0006, 0.0564], ["Si", 0.1668, 0.1676, 0.0567], ["Si", 0.3318, 0.4999, 0.0566], ["Si", 0.5001, 0.8336, 0.0566], ["Si", 0.4994, 0.3328, 0.0568], ["Si", 0.6661, 0.667, 0.0568], ["Si", 0.8331, 0.0009, 0.0573], ["Si", 0.6661, 0.1672, 0.0568], ["Si", 0.8333, 0.5, 0.0569], ["Si", 0.0006, 0.8339, 0.057], ["Si", 0.0002, 0.3345, 0.0567], ["C", 0.1667, 0.5, 0.0711], ["C", 0.3333, 0.8333, 0.0711], ["C", 0.1667, 1.0, 0.0711], ["C", 0.3333, 0.3333, 0.0711], ["C", 0.5, 0.6667, 0.0711], ["C", 0.5, 0.1667, 0.0711], ["C", 0.6667, 0.5, 0.0711], ["C", 0.8333, 0.8333, 0.0711], ["C", 0.6667, 1.0, 0.0711], ["C", 0.8333, 0.3333, 0.0711], ["C", 0.0, 0.6667, 0.0711], ["C", 0.0, 0.1667, 0.0711], ["Si", 0.1667, 0.5, 0.114], ["Si", 0.3333, 0.8333, 0.114], ["Si", 0.1667, 1.0, 0.114], ["Si", 0.3333, 0.3333, 0.114], ["Si", 0.5, 0.6667, 0.114], ["Si", 0.5, 0.1667, 0.114], ["Si", 0.6667, 0.5, 0.114], ["Si", 0.8333, 0.8333, 0.114], ["Si", 0.6667, 1.0, 0.114], ["Si", 0.8333, 0.3333, 0.114], ["Si", 0.0, 0.6667, 0.114], ["Si", 0.0, 0.1667, 0.114], ["C", 0.1667, 0.6667, 0.1282], ["C", 0.3333, 0.0, 0.1282], ["C", 0.1667, 0.1667, 0.1282], ["C", 0.3333, 0.5, 0.1282], ["C", 0.5, 0.8333, 0.1282], ["C", 0.5, 0.3333, 0.1282], ["C", 0.6667, 0.6667, 0.1282], ["C", 0.8333, 0.0, 0.1282], ["C", 0.6667, 0.1667, 0.1282], ["C", 0.8333, 0.5, 0.1282], ["C", 0.0, 0.8333, 0.1282], ["C", 0.0, 0.3333, 0.1282], ["Si", 0.1667, 0.6667, 0.171], ["Si", 0.3333, 0.0, 0.171], ["Si", 0.1667, 0.1667, 0.171], ["Si", 0.3333, 0.5, 0.171], ["Si", 0.5, 0.8333, 0.171], ["Si", 0.5, 0.3333, 0.171], ["Si", 0.6667, 0.6667, 0.171], ["Si", 0.8333, 0.0, 0.171], ["Si", 0.6667, 0.1667, 0.171], ["Si", 0.8333, 0.5, 0.171], ["Si", 0.0, 0.8333, 0.171], ["Si", 0.0, 0.3333, 0.171], ["C", 1.0, 0.5, 0.1851], ["C", 0.1667, 0.8333, 0.1851], ["C", 0.0, 0.0, 0.1851], ["C", 0.1667, 0.3333, 0.1851], ["C", 0.3333, 0.6667, 0.1851], ["C", 0.3333, 0.1667, 0.1851], ["C", 0.5, 0.5, 0.1851], ["C", 0.6667, 0.8333, 0.1851], ["C", 0.5, 1.0, 0.1851], ["C", 0.6667, 0.3333, 0.1851], ["C", 0.8333, 0.6667, 0.1851], ["C", 0.8333, 0.1667, 0.1851], ["Si", 1.0, 0.5, 0.2279], ["Si", 0.1667, 0.8333, 0.2279], ["Si", 0.0, 0.0, 0.2279], ["Si", 0.1667, 0.3333, 0.2279], ["Si", 0.3333, 0.6667, 0.2279], ["Si", 0.3333, 0.1667, 0.2279], ["Si", 0.5, 0.5, 0.2279], ["Si", 0.6667, 0.8333, 0.2279], ["Si", 0.5, 1.0, 0.2279], ["Si", 0.6667, 0.3333, 0.2279], ["Si", 0.8333, 0.6667, 0.2279], ["Si", 0.8333, 0.1667, 0.2279], ["C", 0.1667, 0.6667, 0.2422], ["C", 0.3333, 0.0, 0.2422], ["C", 0.1667, 0.1667, 0.2422], ["C", 0.3333, 0.5, 0.2422], ["C", 0.5, 0.8333, 0.2422], ["C", 0.5, 0.3333, 0.2422], ["C", 0.6667, 0.6667, 0.2422], ["C", 0.8333, 0.0, 0.2422], ["C", 0.6667, 0.1667, 0.2422], ["C", 0.8333, 0.5, 0.2422], ["C", 0.0, 0.8333, 0.2422], ["C", 0.0, 0.3333, 0.2422], ["H", 0.1667, 0.6667, 0.2664], ["H", 0.3333, 0.0, 0.2664], ["H", 0.1667, 0.1667, 0.2664], ["H", 0.3333, 0.5, 0.2664], ["H", 0.5, 0.8333, 0.2664], ["H", 0.5, 0.3333, 0.2664], ["H", 0.6667, 0.6667, 0.2664], ["H", 0.8333, 0.0, 0.2664], ["H", 0.6667, 0.1667, 0.2664], ["H", 0.8333, 0.5, 0.2664], ["H", 0.0, 0.8333, 0.2664], ["H", 0.0, 0.3333, 0.2664], ["O", 0.0192, 0.9166, 0.8437], ["Hf", 0.1775, 0.6859, 0.9331], ["O", 0.1709, 0.861, 0.7785], ["Hf", 0.0502, 0.0951, 0.8676], ["N", 0.9864, 0.4998, 0.7166], ["O", 0.4765, 0.4879, 0.9635], ["O", 0.7952, 0.1464, 0.7218], ["Hf", 0.3547, 0.3549, 0.6843], ["N", 0.5142, 0.9575, 0.7173], ["O", 0.3566, 0.5479, 0.7981], ["Hf", 0.6491, 0.1516, 0.6903], ["N", 0.6799, 0.3229, 0.7191], ["O", 0.1004, 0.1762, 0.8166], ["N", 0.6819, 0.8474, 0.9597], ["N", 0.1683, 0.8444, 0.9592], ["O", 0.6805, 0.3279, 0.6584], ["O", 0.2522, 0.2388, 0.8755], ["Hf", 0.004, 0.5413, 0.8722], ["N", 0.5083, 0.4951, 0.6593], ["Hf", 0.8244, 0.4956, 0.6889], ["Hf", 0.8343, 0.8199, 0.6823], ["Hf", 0.5355, 0.7288, 0.8064], ["O", 0.0005, 0.9874, 0.6568], ["N", 0.3332, 0.9959, 0.8317], ["O", 0.9077, 0.4967, 0.7777], ["Hf", 0.0312, 0.678, 0.7485], ["N", 0.6901, 0.032, 0.9081], ["Sr", 0.7895, 0.7365, 0.869], ["Hf", 0.7542, 0.7371, 0.7513], ["O", 0.2145, 0.6619, 0.7594], ["Hf", 0.5349, 0.8713, 0.9322], ["Hf", 0.6263, 0.6446, 0.9407], ["O", 0.9083, 0.734, 0.7769], ["O", 0.014, 0.9632, 0.7116], ["O", 0.9463, 0.3611, 0.8456], ["Hf", 0.7937, 0.182, 0.8738], ["Hf", 0.3487, 0.8855, 0.7514], ["O", 0.1883, 0.8446, 0.7198], ["O", 0.8464, 0.0591, 0.8464], ["O", 0.8365, 0.1734, 0.964], ["O", 0.9817, 0.2107, 0.8974], ["N", 0.6773, 0.8355, 0.6583], ["Sr", 0.1173, 0.5033, 0.8061], ["O", 0.9106, 0.6163, 0.8381], ["O", 0.6862, 0.5411, 0.9111], ["O", 0.6726, 0.3449, 0.9617], ["Hf", 0.5057, 0.8093, 0.6844], ["O", 0.9952, 0.5082, 0.6581], ["O", 0.1584, 0.5467, 0.8988], ["O", 0.3169, 0.1654, 0.6576], ["Sr", 0.4708, 0.1546, 0.9275], ["O", 0.0043, 0.2945, 0.7715], ["Hf", 0.8595, 0.3309, 0.7486], ["O", 0.5027, 0.9991, 0.9626], ["O", 0.5517, 0.7155, 0.7591], ["N", 0.994, 0.673, 0.9092], ["Sr", 0.9895, 0.1666, 0.6931], ["Sr", 0.2642, 0.4017, 0.9174], ["O", 0.4898, 0.7812, 0.8453], ["O", 0.5168, 0.6862, 0.9112], ["Hf", 0.4005, 0.8881, 0.8608], ["O", 0.8171, 0.371, 0.8961], ["Hf", 0.1689, 0.5217, 0.6881], ["O", 0.4743, 0.4624, 0.722], ["O", 0.8474, 0.6712, 0.7157], ["O", 0.9884, 0.9989, 0.9643], ["O", 0.1441, 0.3222, 0.9619], ["Hf", 0.5301, 0.1166, 0.8072], ["Sr", 0.1399, 0.0762, 0.7632], ["O", 0.6004, 0.0892, 0.8499], ["O", 0.6548, 0.5269, 0.7632], ["O", 0.7138, 0.8467, 0.7157], ["O", 0.4247, 0.0981, 0.7649], ["Hf", 0.6695, 0.9711, 0.7513], ["O", 0.8314, 0.6721, 0.9619], ["N", 0.8214, 0.9466, 0.7761], ["O", 0.1875, 0.7105, 0.847], ["O", 0.168, 0.8487, 0.6571], ["O", 0.5068, 0.992, 0.6581], ["O", 0.3347, 0.6813, 0.9609], ["O", 0.8368, 0.6595, 0.6567], ["Hf", 0.8234, 0.4884, 0.9319], ["O", 0.3311, 0.1757, 0.9619], ["N", 0.5859, 0.3249, 0.8045], ["O", 0.4995, 0.9, 0.7842], ["Hf", 0.756, 0.5305, 0.8034], ["O", 0.8105, 0.167, 0.6595], ["Sr", 0.3617, 0.3337, 0.8257], ["Hf", 0.3517, 0.5114, 0.749], ["Hf", 0.192, 0.9912, 0.6892], ["O", 0.3354, 0.3244, 0.7687], ["O", 0.0011, 0.5204, 0.961], ["Hf", 0.8787, 0.0679, 0.9321], ["O", 0.3561, 0.8609, 0.9062], ["O", 0.3629, 0.6464, 0.7109], ["O", 0.6551, 0.6424, 0.8199], ["O", 0.1898, 0.3821, 0.7185], ["O", 0.325, 0.1714, 0.7148], ["O", 0.3259, 0.6814, 0.6566], ["N", 0.9524, 0.9456, 0.9042], ["Hf", 0.9043, 0.1274, 0.8031], ["Hf", 0.5049, 0.3155, 0.7496], ["N", 0.1781, 0.364, 0.6606], ["Hf", 0.0011, 0.845, 0.9373], ["Hf", 0.1243, 0.8373, 0.8236], ["O", 0.7245, 0.1533, 0.7808]]}, "structure_after_r2scan": {"lattice_angstrom": [[9.228, 5.328, 0.0], [-9.228, 5.328, 0.0], [0.0, 0.0, 44.185]], "sites_fractional": [["Si", 0.0016, 0.4998, 0.6205], ["Si", 0.1657, 0.834, 0.6199], ["Si", 0.9989, 0.9986, 0.6182], ["Si", 0.171, 0.3383, 0.6219], ["Si", 0.3318, 0.6662, 0.6188], ["Si", 0.3327, 0.1661, 0.6197], ["Si", 0.502, 0.5006, 0.6212], ["Si", 0.6711, 0.8311, 0.6219], ["Si", 0.5002, 0.9988, 0.6207], ["Si", 0.6687, 0.3319, 0.6216], ["Si", 0.833, 0.662, 0.619], ["Si", 0.8315, 0.1659, 0.6217], ["C", 0.1656, 0.6668, 0.606], ["C", 0.3345, 0.9996, 0.6064], ["C", 0.1669, 0.168, 0.6064], ["C", 0.335, 0.5019, 0.6057], ["C", 0.5022, 0.833, 0.6072], ["C", 0.502, 0.3318, 0.6068], ["C", 0.6692, 0.6663, 0.606], ["C", 0.8326, 0.0009, 0.6064], ["C", 0.666, 0.1652, 0.6069], ["C", 0.8341, 0.4969, 0.6064], ["C", 0.9989, 0.8311, 0.6054], ["C", 0.9999, 0.3323, 0.6074], ["Si", 0.166, 0.6663, 0.5631], ["Si", 0.3339, 0.0001, 0.5633], ["Si", 0.1668, 0.1676, 0.5634], ["Si", 0.3335, 0.5001, 0.5634], ["Si", 0.5009, 0.8332, 0.5636], ["Si", 0.5007, 0.333, 0.5637], ["Si", 0.6669, 0.6668, 0.5634], ["Si", 0.8326, 0.0001, 0.5635], ["Si", 0.6663, 0.1664, 0.5636], ["Si", 0.8331, 0.499, 0.5633], ["Si", 0.9995, 0.8326, 0.5629], ["Si", 1.0, 0.3329, 0.5639], ["C", 0.1667, 0.5, 0.5491], ["C", 0.3333, 0.8333, 0.5491], ["C", 0.1667, 1.0, 0.5491], ["C", 0.3333, 0.3333, 0.5491], ["C", 0.5, 0.6667, 0.5491], ["C", 0.5, 0.1667, 0.5491], ["C", 0.6667, 0.5, 0.5491], ["C", 0.8333, 0.8333, 0.5491], ["C", 0.6667, 1.0, 0.5491], ["C", 0.8333, 0.3333, 0.5491], ["C", 0.0, 0.6667, 0.5491], ["C", 0.0, 0.1667, 0.5491], ["Si", 0.1667, 0.5, 0.5062], ["Si", 0.3333, 0.8333, 0.5062], ["Si", 0.1667, 1.0, 0.5062], ["Si", 0.3333, 0.3333, 0.5062], ["Si", 0.5, 0.6667, 0.5062], ["Si", 0.5, 0.1667, 0.5062], ["Si", 0.6667, 0.5, 0.5062], ["Si", 0.8333, 0.8333, 0.5062], ["Si", 0.6667, 1.0, 0.5062], ["Si", 0.8333, 0.3333, 0.5062], ["Si", 0.0, 0.6667, 0.5062], ["Si", 0.0, 0.1667, 0.5062], ["C", 0.1667, 0.6667, 0.492], ["C", 0.3333, 0.0, 0.492], ["C", 0.1667, 0.1667, 0.492], ["C", 0.3333, 0.5, 0.492], ["C", 0.5, 0.8333, 0.492], ["C", 0.5, 0.3333, 0.492], ["C", 0.6667, 0.6667, 0.492], ["C", 0.8333, 0.0, 0.492], ["C", 0.6667, 0.1667, 0.492], ["C", 0.8333, 0.5, 0.492], ["C", 0.0, 0.8333, 0.492], ["C", 0.0, 0.3333, 0.492], ["Si", 0.1667, 0.6667, 0.4492], ["Si", 0.3333, 0.0, 0.4492], ["Si", 0.1667, 0.1667, 0.4492], ["Si", 0.3333, 0.5, 0.4492], ["Si", 0.5, 0.8333, 0.4492], ["Si", 0.5, 0.3333, 0.4492], ["Si", 0.6667, 0.6667, 0.4492], ["Si", 0.8333, 0.0, 0.4492], ["Si", 0.6667, 0.1667, 0.4492], ["Si", 0.8333, 0.5, 0.4492], ["Si", 0.0, 0.8333, 0.4492], ["Si", 0.0, 0.3333, 0.4492], ["C", 1.0, 0.5, 0.4351], ["C", 0.1667, 0.8333, 0.4351], ["C", 0.0, 0.0, 0.4351], ["C", 0.1667, 0.3333, 0.4351], ["C", 0.3333, 0.6667, 0.4351], ["C", 0.3333, 0.1667, 0.4351], ["C", 0.5, 0.5, 0.4351], ["C", 0.6667, 0.8333, 0.4351], ["C", 0.5, 1.0, 0.4351], ["C", 0.6667, 0.3333, 0.4351], ["C", 0.8333, 0.6667, 0.4351], ["C", 0.8333, 0.1667, 0.4351], ["Si", 1.0, 0.5, 0.3923], ["Si", 0.1667, 0.8333, 0.3923], ["Si", 0.0, 0.0, 0.3923], ["Si", 0.1667, 0.3333, 0.3923], ["Si", 0.3333, 0.6667, 0.3923], ["Si", 0.3333, 0.1667, 0.3923], ["Si", 0.5, 0.5, 0.3923], ["Si", 0.6667, 0.8333, 0.3923], ["Si", 0.5, 1.0, 0.3923], ["Si", 0.6667, 0.3333, 0.3923], ["Si", 0.8333, 0.6667, 0.3923], ["Si", 0.8333, 0.1667, 0.3923], ["C", 0.1667, 0.6667, 0.378], ["C", 0.3333, 0.0, 0.378], ["C", 0.1667, 0.1667, 0.378], ["C", 0.3333, 0.5, 0.378], ["C", 0.5, 0.8333, 0.378], ["C", 0.5, 0.3333, 0.378], ["C", 0.6667, 0.6667, 0.378], ["C", 0.8333, 0.0, 0.378], ["C", 0.6667, 0.1667, 0.378], ["C", 0.8333, 0.5, 0.378], ["C", 0.0, 0.8333, 0.378], ["C", 0.0, 0.3333, 0.378], ["H", 0.1667, 0.6667, 0.3538], ["H", 0.3333, 0.0, 0.3538], ["H", 0.1667, 0.1667, 0.3538], ["H", 0.3333, 0.5, 0.3538], ["H", 0.5, 0.8333, 0.3538], ["H", 0.5, 0.3333, 0.3538], ["H", 0.6667, 0.6667, 0.3538], ["H", 0.8333, 0.0, 0.3538], ["H", 0.6667, 0.1667, 0.3538], ["H", 0.8333, 0.5, 0.3538], ["H", 0.0, 0.8333, 0.3538], ["H", 0.0, 0.3333, 0.3538], ["Si", 0.0023, 0.5033, 0.9988], ["Si", 0.1722, 0.8389, 0.9985], ["Si", 0.9981, 0.0004, 0.0025], ["Si", 0.1563, 0.3243, 0.9972], ["Si", 0.3333, 0.6667, 0.9991], ["Si", 0.3306, 0.1675, 0.9986], ["Si", 0.4918, 0.4935, 0.0007], ["Si", 0.6695, 0.8362, 0.0], ["Si", 0.5009, 0.0006, 0.9994], ["Si", 0.6658, 0.334, 0.9989], ["Si", 0.8336, 0.6673, 0.0014], ["Si", 0.8319, 0.1679, 0.0007], ["C", 0.168, 0.6691, 0.0133], ["C", 0.3353, 0.0027, 0.0136], ["C", 0.1652, 0.1666, 0.0144], ["C", 0.3264, 0.4958, 0.0127], ["C", 0.5, 0.833, 0.0137], ["C", 0.4994, 0.3325, 0.0139], ["C", 0.664, 0.6641, 0.0136], ["C", 0.8326, 0.0013, 0.0155], ["C", 0.6651, 0.1681, 0.0138], ["C", 0.8339, 0.5004, 0.0133], ["C", 0.0009, 0.8331, 0.0141], ["C", 0.9991, 0.3361, 0.0136], ["Si", 0.167, 0.6672, 0.0564], ["Si", 0.3337, 0.0004, 0.0564], ["Si", 0.1667, 0.1672, 0.0568], ["Si", 0.331, 0.4986, 0.0563], ["Si", 0.4998, 0.8333, 0.0566], ["Si", 0.4999, 0.3327, 0.0566], ["Si", 0.666, 0.666, 0.0569], ["Si", 0.8329, 0.0003, 0.0574], ["Si", 0.666, 0.167, 0.0567], ["Si", 0.8334, 0.4996, 0.0567], ["Si", 0.0007, 0.8331, 0.0571], ["Si", 0.0004, 0.3342, 0.0565], ["C", 0.1667, 0.5, 0.0711], ["C", 0.3333, 0.8333, 0.0711], ["C", 0.1667, 1.0, 0.0711], ["C", 0.3333, 0.3333, 0.0711], ["C", 0.5, 0.6667, 0.0711], ["C", 0.5, 0.1667, 0.0711], ["C", 0.6667, 0.5, 0.0711], ["C", 0.8333, 0.8333, 0.0711], ["C", 0.6667, 1.0, 0.0711], ["C", 0.8333, 0.3333, 0.0711], ["C", 0.0, 0.6667, 0.0711], ["C", 0.0, 0.1667, 0.0711], ["Si", 0.1667, 0.5, 0.114], ["Si", 0.3333, 0.8333, 0.114], ["Si", 0.1667, 1.0, 0.114], ["Si", 0.3333, 0.3333, 0.114], ["Si", 0.5, 0.6667, 0.114], ["Si", 0.5, 0.1667, 0.114], ["Si", 0.6667, 0.5, 0.114], ["Si", 0.8333, 0.8333, 0.114], ["Si", 0.6667, 1.0, 0.114], ["Si", 0.8333, 0.3333, 0.114], ["Si", 0.0, 0.6667, 0.114], ["Si", 0.0, 0.1667, 0.114], ["C", 0.1667, 0.6667, 0.1282], ["C", 0.3333, 0.0, 0.1282], ["C", 0.1667, 0.1667, 0.1282], ["C", 0.3333, 0.5, 0.1282], ["C", 0.5, 0.8333, 0.1282], ["C", 0.5, 0.3333, 0.1282], ["C", 0.6667, 0.6667, 0.1282], ["C", 0.8333, 0.0, 0.1282], ["C", 0.6667, 0.1667, 0.1282], ["C", 0.8333, 0.5, 0.1282], ["C", 0.0, 0.8333, 0.1282], ["C", 0.0, 0.3333, 0.1282], ["Si", 0.1667, 0.6667, 0.171], ["Si", 0.3333, 0.0, 0.171], ["Si", 0.1667, 0.1667, 0.171], ["Si", 0.3333, 0.5, 0.171], ["Si", 0.5, 0.8333, 0.171], ["Si", 0.5, 0.3333, 0.171], ["Si", 0.6667, 0.6667, 0.171], ["Si", 0.8333, 0.0, 0.171], ["Si", 0.6667, 0.1667, 0.171], ["Si", 0.8333, 0.5, 0.171], ["Si", 0.0, 0.8333, 0.171], ["Si", 0.0, 0.3333, 0.171], ["C", 1.0, 0.5, 0.1851], ["C", 0.1667, 0.8333, 0.1851], ["C", 0.0, 0.0, 0.1851], ["C", 0.1667, 0.3333, 0.1851], ["C", 0.3333, 0.6667, 0.1851], ["C", 0.3333, 0.1667, 0.1851], ["C", 0.5, 0.5, 0.1851], ["C", 0.6667, 0.8333, 0.1851], ["C", 0.5, 1.0, 0.1851], ["C", 0.6667, 0.3333, 0.1851], ["C", 0.8333, 0.6667, 0.1851], ["C", 0.8333, 0.1667, 0.1851], ["Si", 1.0, 0.5, 0.2279], ["Si", 0.1667, 0.8333, 0.2279], ["Si", 0.0, 0.0, 0.2279], ["Si", 0.1667, 0.3333, 0.2279], ["Si", 0.3333, 0.6667, 0.2279], ["Si", 0.3333, 0.1667, 0.2279], ["Si", 0.5, 0.5, 0.2279], ["Si", 0.6667, 0.8333, 0.2279], ["Si", 0.5, 1.0, 0.2279], ["Si", 0.6667, 0.3333, 0.2279], ["Si", 0.8333, 0.6667, 0.2279], ["Si", 0.8333, 0.1667, 0.2279], ["C", 0.1667, 0.6667, 0.2422], ["C", 0.3333, 0.0, 0.2422], ["C", 0.1667, 0.1667, 0.2422], ["C", 0.3333, 0.5, 0.2422], ["C", 0.5, 0.8333, 0.2422], ["C", 0.5, 0.3333, 0.2422], ["C", 0.6667, 0.6667, 0.2422], ["C", 0.8333, 0.0, 0.2422], ["C", 0.6667, 0.1667, 0.2422], ["C", 0.8333, 0.5, 0.2422], ["C", 0.0, 0.8333, 0.2422], ["C", 0.0, 0.3333, 0.2422], ["H", 0.1667, 0.6667, 0.2664], ["H", 0.3333, 0.0, 0.2664], ["H", 0.1667, 0.1667, 0.2664], ["H", 0.3333, 0.5, 0.2664], ["H", 0.5, 0.8333, 0.2664], ["H", 0.5, 0.3333, 0.2664], ["H", 0.6667, 0.6667, 0.2664], ["H", 0.8333, 0.0, 0.2664], ["H", 0.6667, 0.1667, 0.2664], ["H", 0.8333, 0.5, 0.2664], ["H", 0.0, 0.8333, 0.2664], ["H", 0.0, 0.3333, 0.2664], ["O", 0.0664, 0.9348, 0.8431], ["Hf", 0.199, 0.6982, 0.9322], ["O", 0.2009, 0.9043, 0.7722], ["Hf", 0.0908, 0.1131, 0.8682], ["N", 0.0205, 0.5037, 0.718], ["O", 0.4802, 0.4878, 0.963], ["O", 0.8214, 0.1499, 0.7219], ["Hf", 0.3701, 0.3468, 0.684], ["N", 0.5447, 0.9588, 0.7178], ["O", 0.3924, 0.5509, 0.7955], ["Hf", 0.6693, 0.1527, 0.6909], ["N", 0.7203, 0.3304, 0.7194], ["O", 0.132, 0.2025, 0.8193], ["N", 0.6787, 0.8358, 0.9614], ["N", 0.1778, 0.8473, 0.9593], ["O", 0.6898, 0.3308, 0.6594], ["O", 0.2949, 0.2494, 0.878], ["Hf", 0.019, 0.5456, 0.8722], ["N", 0.503, 0.4973, 0.6587], ["Hf", 0.8533, 0.5009, 0.6898], ["Hf", 0.857, 0.8218, 0.6825], ["Hf", 0.5686, 0.7339, 0.805], ["O", 0.9881, 0.9839, 0.6553], ["N", 0.3598, 0.9828, 0.8266], ["O", 0.9395, 0.4944, 0.779], ["Hf", 0.0679, 0.6841, 0.7496], ["N", 0.7402, 0.046, 0.9098], ["Sr", 0.8233, 0.7591, 0.8682], ["Hf", 0.7948, 0.7403, 0.7543], ["O", 0.2379, 0.6856, 0.7683], ["Hf", 0.5698, 0.8924, 0.9316], ["Hf", 0.6329, 0.6452, 0.9404], ["O", 0.9493, 0.7356, 0.7808], ["O", 0.0723, 0.9779, 0.7087], ["O", 0.962, 0.3647, 0.8452], ["Hf", 0.8171, 0.1848, 0.8747], ["Hf", 0.3819, 0.9023, 0.7544], ["O", 0.2332, 0.8293, 0.7181], ["O", 0.8747, 0.059, 0.8482], ["O", 0.8338, 0.1645, 0.9645], ["O", 0.0255, 0.2356, 0.896], ["N", 0.6812, 0.8293, 0.6614], ["Sr", 0.152, 0.4929, 0.8079], ["O", 0.9331, 0.6288, 0.8398], ["O", 0.7048, 0.5545, 0.91], ["O", 0.6755, 0.3461, 0.9612], ["Hf", 0.5027, 0.8086, 0.6832], ["O", 0.0077, 0.5054, 0.6585], ["O", 0.1815, 0.561, 0.8979], ["O", 0.3232, 0.1608, 0.6574], ["Sr", 0.4546, 0.1453, 0.9267], ["O", 0.0374, 0.2848, 0.7699], ["Hf", 0.8968, 0.3337, 0.7496], ["O", 0.5083, 0.9985, 0.9621], ["O", 0.5897, 0.7138, 0.757], ["N", 0.0069, 0.6757, 0.9095], ["Sr", 0.0057, 0.1587, 0.6923], ["Sr", 0.2837, 0.4167, 0.9182], ["O", 0.507, 0.7731, 0.8435], ["O", 0.5312, 0.6986, 0.9111], ["Hf", 0.4103, 0.8741, 0.859], ["O", 0.8371, 0.3737, 0.8966], ["Hf", 0.1873, 0.5161, 0.6884], ["O", 0.5119, 0.4618, 0.72], ["O", 0.8844, 0.6795, 0.7166], ["O", 0.9889, 0.991, 0.9653], ["O", 0.1286, 0.2975, 0.9604], ["Hf", 0.5692, 0.1232, 0.8097], ["Sr", 0.163, 0.1093, 0.7606], ["O", 0.6188, 0.0786, 0.8525], ["O", 0.6933, 0.5236, 0.7639], ["O", 0.7858, 0.8735, 0.72], ["O", 0.4845, 0.1162, 0.766], ["Hf", 0.7056, 0.9732, 0.7505], ["O", 0.8346, 0.6707, 0.9622], ["N", 0.8422, 0.9384, 0.7805], ["O", 0.202, 0.709, 0.8449], ["O", 0.1647, 0.8447, 0.6567], ["O", 0.5033, 0.9937, 0.6592], ["O", 0.3309, 0.6699, 0.9613], ["O", 0.8386, 0.6528, 0.6572], ["Hf", 0.832, 0.4891, 0.9316], ["O", 0.3289, 0.1755, 0.9626], ["N", 0.6219, 0.3277, 0.8127], ["O", 0.5359, 0.8987, 0.7827], ["Hf", 0.7865, 0.5268, 0.8056], ["O", 0.8195, 0.1639, 0.6595], ["Sr", 0.4022, 0.345, 0.8266], ["Hf", 0.3964, 0.5124, 0.7476], ["Hf", 0.2427, 0.9859, 0.6907], ["O", 0.3794, 0.3285, 0.7685], ["O", 0.0068, 0.5211, 0.9608], ["Hf", 0.9389, 0.1114, 0.9342], ["O", 0.3795, 0.8726, 0.9053], ["O", 0.3787, 0.6461, 0.7123], ["O", 0.6852, 0.6447, 0.819], ["O", 0.2268, 0.3758, 0.7179], ["O", 0.3861, 0.1734, 0.7137], ["O", 0.3237, 0.6765, 0.6567], ["N", 0.9966, 0.9706, 0.9049], ["Hf", 0.9269, 0.1264, 0.8053], ["Hf", 0.5447, 0.3172, 0.7473], ["N", 0.1843, 0.3548, 0.6608], ["Hf", 0.0111, 0.845, 0.9376], ["Hf", 0.1423, 0.8387, 0.8189], ["O", 0.7623, 0.1564, 0.7827]]}, "definitions": "The barrier for holes is the channel's valence edge less the insulator's, and that for electrons is the insulator's conduction edge less the channel's. By our own rule, the glass's valence edge passes over one filled level for every 20 anions, which in oxides usually puts it 0.2 to 0.7 eV under the highest, and with nitrogen can put it further. Its conduction edge passes over up to as many empty levels that are spread over fewer than ten atoms.", "run_times": ["r²SCAN and HSE06 on the channel's crystal (8 atoms): 8 s on 16 vCPUs (Intel Xeon).", "melt, quench and vibrations of the glass with PET-MAD, 6 runs (105 atoms): 1,721 to 2,619 s each on 4 vCPUs (AMD EPYC).", "r²SCAN relaxation of the glass in the DFT code, 6 runs (105 atoms): 203 to 1,195 s each on 16 vCPUs (AMD EPYC, Intel Xeon).", "levels of the glass in the DFT code, once with HSE06 and twice with dielectric-dependent PBE0, 6 runs (105 atoms): 638 to 1,924 s each on 16 vCPUs (AMD EPYC, Intel Xeon).", "melt and quench of the insulator on the channel with PET-MAD, 10 runs (274 atoms): 914 to 1,472 s each on 16 vCPUs (AMD EPYC, Intel Xeon).", "r²SCAN relaxation of the stack in the DFT code, 10 runs (370 atoms): 238 to 1,042 s each on 16 vCPUs (AMD EPYC, Intel Xeon)."]}